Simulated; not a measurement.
{"formula": "Zr2Ni3CuIn2", "space_group": "P3m1", "property": "plasma frequency and Fermi velocity", "method": {"name": "r²SCAN", "program": "The DFT code and BoltzTraP2 26.3.1", "known_error": "In our tests on 28 metals, its plasma frequencies missed the measured ones by 13% in the median and were mostly too high, most of all in the magnets Fe and FeSn, at 1.7 and 2.6 times the measured."}, "notes": ["BoltzTraP2 interpolated the bands from 202 irreducible k-points. The sums over the Fermi surface are at 300 K, without spin–orbit coupling. The plasma frequency is Drude's, unscreened. All electrons are taken to have one mean free path λ, which isn't calculated. Correlations that make electrons heavier are left out."], "values": {"plasma_frequency_eV": 3.49, "rms_fermi_velocity_1e5_m_per_s": 3.91, "resistivity_times_mean_free_path_1e-16_ohm_m2": 16.9, "lowest_plasma_frequency_eV": 2.46, "highest_plasma_frequency_eV": 3.91, "resistivity_times_mean_free_path_along_best_axis_1e-16_ohm_m2": 14.0, "resistivity_times_mean_free_path_along_worst_axis_1e-16_ohm_m2": 29.3}, "structure": {"cell": {"a": 4.318, "c": 7.981}, "sites": [["Zr", "1a", 0, 0, 0], ["Zr", "1b", "1/3", "2/3", 0.4874], ["Ni", "1a", 0, 0, 0.3337], ["Ni", "1a", 0, 0, 0.6558], ["Ni", "1b", "1/3", "2/3", 0.1484], ["Cu", "1b", "1/3", "2/3", 0.8351], ["In", "1c", "2/3", "1/3", 0.2436], ["In", "1c", "2/3", "1/3", 0.7322]], "relaxed_in": "r²SCAN", "starting_structure": "a calculated one from the Open Quantum Materials Database"}, "ground_state": {"method": "r²SCAN", "program": "dft", "energy_above_hull_meV_per_atom": 20, "magnetic_order": "none"}, "notes_on_the_results": {"notes": ["The plasma frequency is 3.91 eV in the ab plane and 2.46 along c, with a root mean square of 3.49. On their own k-mesh, these sums have 0.49 states per eV and atom at the Fermi level.", "The resistivity times λ is 14.0 × 10⁻¹⁶ Ω m² in the ab plane and 29.3 along c, with a harmonic mean of 16.9."]}, "run_times": {"this_property": ["r²SCAN single point with band energies (8 atoms, 405 k-points, bands at 84 k-points): 25 s on 4 vCPUs (AMD EPYC).", "r²SCAN single point with band energies, 2 runs (8 atoms, 405 k-points): 12 s (bands at 202 k-points) and 15 s (bands at 320 k-points) on 16 vCPUs (AMD EPYC).", "BoltzTraP2, band interpolation and Boltzmann transport, 2 runs (8 atoms, 6 bands): 5 s (84 irreducible k-points) and 5 s (202 irreducible k-points) on 4 vCPUs (AMD EPYC).", "Together these used 9.5 vCPU-minutes."]}}